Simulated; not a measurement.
{"formula": "MnRhSe4", "space_group": "P2/m", "property": "one free layer's structure and bands, and the energy to peel it off the crystal", "method": {"name": "r²SCAN+rVV10", "program": "dft", "known_error": "Layers with moments or a Hubbard U are all but untested against measurement, and in our tests of r²SCAN+rVV10 on others its exfoliation energies lay within the wide scatter of measurements for three crystals and 35% under the one measurement for a fourth, and of gapless layers only graphene has been compared, whose work function it put 0.3 eV too low."}, "notes": ["Energies are for each Å² that the layer has in the crystal.", "The layer's values leave out spin–orbit coupling.", "The free layer keeps the order of spins that it has within the crystal, and no other was tried.", "r²SCAN can give a metal moments that the real one lacks, so the layer's may be false, and so may the bands that it has with them.", "The shortest contact between the crystal's layers is Se–Se.", "The layer was relaxed with about 14 Å of vacuum between its images, keeping its symmetry, and wasn't tested for distortions or unstable vibrations. Its cell is converged to about 0.3% by its stress, with any steps made between relaxations in fixed cells.", "The space group and the ground state are the bulk crystal's, as are the sizes of the errors in the later notes, though their warnings about the method hold for the layer too.", "The remaining notes are on the crystal's structure and ground state.", "Without a U, r²SCAN+rVV10 can turn an insulating sulfide or selenide with moments into a metal, as r²SCAN did GaV₄S₈ in our tests, though most such metals had no gap in HSE06 either.", "r²SCAN+rVV10 can give a metal moments that are too large, or that the real one lacks, and can choose the wrong order."], "caution": "Some of these results are doubtful; see the notes after them.", "structure": {"free_layer": {"layer_group_in_its_standard_setting": "p2/m11", "cell": {"a": 3.515, "b": 11.835, "gamma": 90.0}, "columns": ["element", "x", "y", "height_Å", "moment_within_its_sphere_μB"], "atoms": [["Mn", 0.0, 0.0, 0.0, -3.13], ["Mn", 0.0, 0.5, 0.0, 3.13], ["Rh", 0.5, 0.25, 0.0, 0.0], ["Rh", 0.5, 0.75, 0.0, 0.0], ["Se", 0.5, 0.0796, -1.455, 0.11], ["Se", 0.5, 0.5796, -1.455, -0.11], ["Se", 0.0, 0.3323, -1.452, -0.06], ["Se", 0.0, 0.8323, -1.452, 0.06], ["Se", 0.0, 0.1677, 1.452, 0.07], ["Se", 0.0, 0.6677, 1.452, -0.07], ["Se", 0.5, 0.4204, 1.455, -0.11], ["Se", 0.5, 0.9204, 1.455, 0.11]], "relaxed_in": "r²SCAN+rVV10"}, "bulk_crystal": {"cell": {"a": 5.287, "b": 3.647, "c": 6.198, "beta": 90.08}, "sites": [["Mn", "1a", 0, 0, 0], ["Rh", "1f", 0, 0.5, 0.5], ["Se", "2m", 0.2552, 0, 0.6623], ["Se", "2n", 0.2531, 0.5, 0.1631]], "relaxed_in": "r²SCAN+rVV10", "starting_structure": "a calculated one from the Alexandria database"}}, "values": {"exfoliation_energy_meV_per_Å2": 27.6, "exfoliation_energy_meV_per_atom": 104, "exfoliation_energy_without_relaxing_the_layer_meV_per_Å2": 36.1, "layer_band_gap_eV": 0.0, "layer_states_at_fermi_level_per_eV_per_atom": 0.51, "layer_work_function_eV": 5.63, "layer_magnetic_order": "antiferromagnetic", "layer_thickness_between_outermost_nuclei_Å": 2.91, "layer_strain_when_freed_percent": {"least": -4.5, "greatest": -3.6}, "layer_spacing_in_the_crystal_Å": 5.29, "shortest_contact_between_layers_Å": 3.28}, "ground_state": {"method": "r²SCAN+rVV10", "program": "dft", "energy_above_hull_meV_per_atom": 52, "magnetic_order": "antiferromagnetic"}, "notes_on_the_results": {"notes": ["The cell given is the layer's magnetic one, with 2 times the area of its chemical cell.", "The layer's energy falls unusually far as it relaxes. That may mean that its electrons have settled in another state than the crystal's, and then its values are false."]}, "run_times": {"this_property": ["r²SCAN+rVV10 single point, 11 runs (12 atoms, spin-polarised): from 27 s (80 k-points, cell with vacuum) to 1.7 min (975 k-points) on 16 vCPUs (AMD EPYC), summing to 12 min.", "r²SCAN+rVV10 relaxation in a fixed cell, 8 runs (12 atoms, 75 k-points, spin-polarised, cell with vacuum): from 33 s (4 steps) to 53 s (7 steps) on 16 vCPUs (AMD EPYC), summing to 5.8 min.", "r²SCAN+rVV10 single point with band energies (12 atoms, 80 k-points, bands at 109 k-points, spin-polarised, cell with vacuum): 74 s on 16 vCPUs (AMD EPYC).", "Together these used 5.1 vCPU-hours."]}}